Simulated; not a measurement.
{"formula": "ZnGa2O4", "space_group": "Fd-3m", "property": "relaxed structure and formation energy", "method": {"name": "r²SCAN", "program": "dft", "known_error": "On oxides and halides in our tests, it missed measured formation enthalpies by 0.07 eV per atom and volumes by 1% on average. Its competing phases and elements may have used one too. Put on one zero, their energies agreed within 0.13 meV per atom in nine of ten, but about one magnetic run in fifty ended in another state."}, "notes": ["A learned potential took the relaxation's first steps, and DFT finished it. No distortion of lower symmetry was looked for, except any that an order of spins or orbitals brings, so the crystal may be unstable against one.", "The hull is built from a list of measured and predicted phases of these elements, in the same method. Most of those were relaxed by a learned potential and then loosely by DFT, which in a few left the potential's cell as it was.", "The formation energy is relative to hcp Zn, α-Ga and O₂ molecules.", "The gap in r²SCAN is typically 20 to 30% too narrow, by our tests."], "structure": {"origin_choice": 2, "cell": {"a": 8.328}, "sites": [["Zn", "8a", 0.125, 0.125, 0.125], ["Ga", "16d", 0.5, 0.5, 0.5], ["O", "32e", 0.2616, 0.2616, 0.2616]], "relaxed_in": "r²SCAN", "before_relaxation": {"source": "a calculated one from the Materials Project", "space_group": "Fd-3m", "origin_choice": 2, "cell": {"a": 8.342}, "sites": [["Zn", "8a", 0.125, 0.125, 0.125], ["Ga", "16d", 0.5, 0.5, 0.5], ["O", "32e", 0.2615, 0.2615, 0.2615]]}}, "values": {"formation_energy_eV_per_atom": -2.012, "energy_above_hull_meV_per_atom": 0, "cohesive_energy_eV_per_atom": 4.66, "band_gap_eV": 3.23, "gap_is_direct": false, "least_direct_gap_eV": 3.42, "density_g_per_cm3": 6.18, "volume_Å3_per_atom": 10.32, "magnetic_order": "none", "dimensions_of_bonding": 3, "is_polar": false, "nearest_neighbours_Å": {"Zn–O": 1.97, "Ga–O": 1.99}, "neighbours": {"Zn": "4 O at 1.97 Å [ZnO₄ tetrahedron]", "Ga": "6 O at 1.99 Å [GaO₆ octahedron, angles 84 to 96°]", "O": "1 Zn at 1.97 Å and 3 Ga at 1.99 Å"}, "shortest_distances_of_other_pairs_Å": {"Ga–Ga": 2.94, "Zn–Ga": 3.45, "Zn–Zn": 3.61}, "lowest_mixture_of_other_formulas": [{"formula": "Ga2O3", "space_group": "C2/m", "share_of_atoms": 0.714, "formation_energy_eV_per_atom": -2.087, "structure_is_from": "the Materials Project"}, {"formula": "ZnO", "space_group": "P6_3mc", "share_of_atoms": 0.286, "formation_energy_eV_per_atom": -1.636, "structure_is_from": "the Materials Project"}], "energy_above_that_mixture_meV_per_atom": -54}, "measured": ["The measured isotropic Young's modulus is 227 GPa, on a dense ceramic (Wang et al., Scripta Materialia, 2021).", "The measured hardness is 10.6 GPa, a Vickers hardness, by indentation, on a dense ceramic (Wang et al., Scripta Materialia, 2021).", "The measured melting point is 2173 K (Galazka et al., APL Materials, 2019).", "The measured thermal conductivity of the lattice is 22.1 W/(m K), at room temperature, by the laser flash technique, on a single crystal (Galazka et al., APL Materials, 2019).", "The measured highest Raman-active phonon that isn't an LO mode is 714 cm⁻¹, by Raman scattering (quoted by Stokey et al., Applied Physics Letters, 2020).", "The measured static permittivity is 10.5, at room temperature, from the Lyddane–Sachs–Teller relation, on a single crystal (Stokey et al., Applied Physics Letters, 2020).", "The measured electronic permittivity is 3.78, at room temperature, by infrared ellipsometry, on a single crystal (Stokey et al., Applied Physics Letters, 2020).", "The measured refractive index is 1.91, in the long-wavelength limit, at room temperature, by spectroscopic ellipsometry, on a single crystal (Hilfiker et al., Applied Physics Letters, 2021).", "A measured gap includes the effects of vibrations and of spin–orbit coupling, which usually narrow it, and an optical one is lower again by the exciton's binding. Where the gap is indirect, a value that isn't said to be direct or indirect may be the lowest direct gap.", "Measured: density 6.1544 g/cm³.", "Measured: density 6.17 g/cm³ (spinel, single crystal)."], "notes_on_the_results": {"notes": ["Through its 4 O, Zn shares corners with 12 Ga. Through its 6 O, Ga shares edges with 6 Ga, and corners with 6 Zn.", "Learned potentials relaxed some other structures of this formula and put them higher, and DFT didn't calculate them, so one may still be lower. The nearest is in space group Imma, and is estimated to lie about 55 meV per atom higher.", "The relaxed crystal is itself among the listed phases, one from the Materials Project, and the Materials Project or the COD lists a sample in its space group.", "No moments survive from a start with parallel spins.", "The band gap is indirect, from a point near k = (0.56, 0.56, 0) to Γ. The least direct gap lies at Γ. Here k is in the reciprocal axes of the conventional cell.", "It is where weak absorption begins in thick crystals. A later study by ellipsometry puts the direct gap at 5.27 eV, which is 15% higher. That study suggests that defects cause the weak absorption (Hilfiker et al., Applied Physics Letters, 2021), though the tail of the broad absorption edge could too."]}, "run_times": {"relaxation_and_ground_state": ["r²SCAN single point, 2 runs (14 atoms): 7 s (4×4×4 k-mesh, spin-polarised) and 8 s (7×7×7 k-mesh) on 4 vCPUs (Intel Xeon).", "r²SCAN relaxation (14 atoms, 4×4×4 k-mesh, 4 steps): 7 s on 4 vCPUs (Intel Xeon Platinum 8259CL).", "r²SCAN single point with band energies, 2 runs (14 atoms, 4×4×4 k-mesh): 6 s (bands at 33 k-points) and 9 s (bands at 9 k-points) on 4 vCPUs.", "Together these used 2.5 vCPU-minutes."]}}